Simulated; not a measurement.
{"formula": "Cu2MnO4", "space_group": "Fddd", "property": "magnetic ground state among collinear orders", "method": {"name": "r²SCAN+U (U = 1.7 eV on Mn)", "program": "dft", "known_error": "On oxides and halides with a U in our tests, it told rightly whether a magnet has a net moment or is an antiferromagnet in 158 of 184, missed measured ordered moments by 0.3 μB on average, and gave an order to 10 of 11 that really have none. Its competing phases and elements may have used any of our builds. Put on one zero, their energies agreed within 0.13 meV per atom in nine of ten, but about one magnetic run in fifty ended in another state."}, "notes": ["The moments are spins alone, and a site's is that within a sphere whose radius is about 0.4 of its atom's shortest bond.", "The polarisation is averaged over about 0.1 eV.", "r²SCAN binds monovalent Cu in oxides too weakly against divalent Cu and the metal, by about 0.1 eV for each Cu atom in our test against measurement. So it makes Cu₂O unstable against CuO and Cu, though the real one is stable."], "caution": "Some of these results are doubtful; see the notes after them.", "structure": {"origin_choice": 2, "cell": {"a": 6.223, "b": 8.951, "c": 11.272}, "sites": [["Cu", "16g", 0.125, 0.125, 0.5031], ["Mn", "8a", 0.125, 0.125, 0.125], ["O", "32h", 0.0835, 0.3312, 0.4953]], "relaxed_in": "r²SCAN+U (U = 1.7 eV on Mn)", "starting_structure": "a calculated one from the Open Quantum Materials Database"}, "values": {"magnetic_order": "ferromagnetic", "kind_of_order_is_decided_in_this_method": false, "net_moment_μB_per_formula_unit": 5.0, "magnetisation_T": 0.74, "site_moments_μB": {"Cu": 0.35, "Mn": 3.41, "O": 0.05}, "spin_polarisation_at_fermi_level_percent": 100, "whole_band_gap_of_the_insulating_spin_eV": 1.01, "list_of_orders": [{"order": "parallel spins", "energy_meV_per_magnetic_atom": 0}, {"order": "spins opposed in 1/4 of the Cu–Cu pairs at 2.73 Å, none at 2.75 Å, 1/4 of the Cu–Mn pairs at 3.08 Å and half of the Cu–Cu pairs at 4.25 Å", "energy_meV_per_magnetic_atom": 5.2}, {"order": "spins opposed in half of the Cu–Cu pairs at 2.73 Å, none at 2.75 Å, half of the Cu–Mn pairs at 3.08 Å and none of the Cu–Cu pairs at 4.25 Å", "energy_meV_per_magnetic_atom": 5.3}, {"order": "Cu opposed to Mn (spins opposed in none of the Cu–Cu pairs at 2.73 Å, none at 2.75 Å, all of the Cu–Mn pairs at 3.08 Å and none of the Cu–Cu pairs at 4.25 Å)", "energy_meV_per_magnetic_atom": 10.9}, {"order": "spins opposed in all of the Cu–Cu pairs at 2.73 Å, none at 2.75 Å, none of the Cu–Mn pairs at 3.08 Å and none of the Cu–Cu pairs at 4.25 Å", "energy_meV_per_magnetic_atom": 17.0}]}, "ground_state": {"method": "r²SCAN+U", "program": "dft", "energy_above_hull_meV_per_atom": 165}, "notes_on_the_results": {"notes": ["By their coarse meshes of k-points, the list's energies can be several meV off.", "The magnetic order is undecided, since the lowest states are too close to rank with confidence. One of them has opposed spins and no net moment, and the values are for another.", "This is the lowest state found from 12 collinear starts. The list's distances and energies, per Cu or Mn atom, are from rougher runs with fewer k-points, on the structure relaxed from parallel spins. With the two compared states relaxed and with the full k-points, the best other state (spins opposed in half of the Cu–Cu pairs at 2.73 Å, none at 2.75 Å, half of Cu–Mn at 3.08 Å and none of Cu–Cu at 4.25 Å) lies 1.9 meV per Cu or Mn atom higher. The list leaves out further states, from +6.1 up.", "The electrons with a U may settle in several states, and this is the lowest that a search found in this cell.", "It is a half-metal, with its gap in the minority spin.", "The crystal comes out as a metal with its U, which suits insulators: a U favours moments, and an order of charges or orbitals that would open a gap can be missed."]}}